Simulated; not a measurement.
{"property": "capture of carriers at a defect's level", "host": "α-quartz SiO₂", "formula": "SiO2", "space_group": "P3_221", "defect": "a vacancy of Si", "symbol": "v_Si", "level": "(-2/-3)", "series": ["Capture at the levels of v_Si in α-quartz SiO₂", "Capture at the (-2/-3) level of v_Si in α-quartz SiO₂, alone and with a neighbouring defect", "Capture at the (-2/-3) level of defects on a site of Si in α-quartz SiO₂", "Capture at the (-2/-3) level of a vacancy on a cation's site, in several hosts"], "method": "Every value is calculated by DFT, and not measured, in our plane-wave PAW DFT code. Each is under its method's name: the screened hybrid HSE06; DD-r²SCAN, which is r²SCAN with a share of 1/ε∞ = 0.417 of unscreened exact exchange; the middle-range hybrid HISS; or plain r²SCAN, whose gap is too narrow. The cell has 144 sites, on r²SCAN's lattice, with one mean-value k-point and smooth cutoffs centred on 510 eV (HSE06 and HISS) and 540 eV (DD-r²SCAN and r²SCAN). Each charge's start came from a search of many sites, shapes and spins in r²SCAN and HSE06, on an earlier build. HSE06 relaxed those starts. To find two states that a downhill path joins, one charge's structure is then given the other charge and relaxed. Each method relaxed both states at those spins, and followed each along the line through the minima, with closed shells kept unpolarised. Lower electronic states were searched for at both minima's structures, and not at the other points. The points take a looser SCF tolerance than the default, which moved a test's energy by under 0.2 meV. Where the carrier leaves its orbital on the defect, the difference of the two curves is extended as a straight line. Levels have Kumagai and Oba's correction (Phys. Rev. B 89, 195205), and count from that method's own band edges. The ions beyond the cell are added, as a second vibration that a point charge displaces, to the relaxation energies, Huang–Rhys factors, light, barriers and cross-sections. Cross-sections follow Alkauskas, Yan and Van de Walle (Phys. Rev. B 90, 075202), on each method's anharmonic curves. All take HSE06's electron–phonon coupling with the bands within 26 meV of the edge, uncorrected for the cell's charge, and a point charge's Sommerfeld factor at HSE06's harmonic mean mass. That analysis is by our own code. There is no spin–orbit coupling, dispersion term, vibrational entropy or narrowing of the gap by vibrations.", "lab_check": {"result": "This kind missed most of the marks that were set before it was compared with measurements. Only its levels passed. The figures are HSE06's, mostly for Si, Ge and GaN, and no gate oxide or silicon nitride was checked.", "levels": "Passed in HSE06 and DD-r²SCAN, and missed in the other two. 55 of 57 were found, and missed by 0.13 eV on average (10% of the gap), and by up to 0.67. DD-r²SCAN's missed by 0.13, HISS's by 0.18 and r²SCAN's by 0.28. Differences within a host missed by 0.14 eV, which is 90% of their mean size, though those over 0.2 eV had the right sign in 93% of pairs. The only three in oxides (Ga₂O₃ and ZnO) were all about 0.4 eV too shallow (34 to 71% of their depth). HSE06's gaps of GaN and AlN are 8% too narrow, and the other hybrids' 5 to 16% too wide. Oxides' gaps may be further off.", "relaxation_energies": "Missed. 20 were too large by 0.17 eV on average (53% of the measured mean), as an offset and not a factor, and the other hybrids' were larger still. In GaN about 0.07 eV of that comes from how the measured ones are defined. Changes within a host were good to 28%, and those over 0.1 eV had the right sign in 96% of pairs. Ten phonon energies were 37% too low, largely as they leave out the ions beyond the cell.", "light": "Missed. All 16 energies were too low, by 0.45 eV on average (17%; DD-r²SCAN's missed by 12% and HISS's by 11%) and by up to 1.3 in ZnO, though changes over 0.2 eV within a host all had the right sign. Ten widths in GaN were within 11% on average, but their order was unreliable.", "cross_sections": "Missed badly. 30 of 44 got a value. The 16 that release under three times their relaxation energy were off by a median factor of 10, and by up to 10⁵. The other 14 were off by a median factor of about 6,000, and by up to 10¹⁰ or more, nearly all too low, as were all 7 at attractive centres.", "barriers": "Missed. The cross-sections' own had a value for only 11, which missed by 0.02 eV on average, or as much as their size. Of the 16 classical barriers on the curves, 8 were under 0.1 eV, and the rest were 0.12 to 2.3 eV. So a high barrier or a small cross-section here doesn't show that the real capture is slow."}, "known_error": "A random sample, of 69 levels of 25 defects, was repeated in HSE06 in a cell about twice as large, at one k-point. In gaps over 2 eV the levels moved by 0.3% of the gap on average, the relaxation energies by 1.5% of their mean and the barriers by 5% of theirs. In narrower gaps those were 1.3%, 7% and 27%, the last mostly in a few cases. Cross-sections typically moved under twofold, but at worst by over 10⁵ (in Ge). By the later, fuller set of those repeats, about one in nine distances between the minima, and one in seven Huang–Rhys factors, moved by 10% or more. Searching 26 crossings in all coordinates changed their barriers by about 20% of their mean, and lowered 5 by over 0.1 eV. In a small cell, VASP's HSE06 repeated 172 sums of the two relaxation energies to 0.3% of their mean in the wider gaps, and to 0.5% in the narrower. In one more it ended in another electronic state, and was 55% higher. A barrier that rests on an extended curve is rough. Searching 61 defects again, with three times the random moves, found a lower state at 7 of their 183 stable charges (4%).", "definitions": "Q is the mass-weighted distance along the straight line from the higher charge's minimum (x = 0) to the lower's (x = 1). A charge's relaxation energy is its energy at the other's structure above its own minimum. Its phonon energy is from the cell's curvature along Q about that minimum, and its Huang–Rhys factor counts the phonons in its relaxation. A barrier on the curves is the least classical energy at which the two states meet, with the carrier at its band's edge. Tunnelling or a crossing off the line can make a real activation energy far lower, and a repulsive centre's field adds to it. Marcus's is (released − λ)²/4λ, for the mean relaxation energy λ, where the two are within twofold. A capture is inverted if it releases more than the final charge's relaxation energy. Light's energies are vertical ones, between the level and that band's edge. They're given where they lie in the gap and both charges keep the carrier on the defect, and don't show that it glows. A width is at half height, for a Gaussian. It takes one vibration along the line for all those in the cell, and so is narrower than they would give wherever soft and stiff ones both take part. A cross-section is for direct capture by many phonons alone, into one final structure, and is the coefficient over √(3kT/m), with the density-of-states mass. It leaves out capture through excited or hydrogen-like states, other vibrations, Auger capture and light, so a real one can be far larger. The carrier is taken to be in its band, though many oxides trap holes by themselves. A host's atom between the sites, with an empty site beside it, has sometimes just swung aside by about 1 Å, with its bonds whole. A small v is a vacancy.", "notes_with_values_in_HSE06_unless_they_name_another_method": ["Some of these results are doubtful; see the notes after them."], "band_gap_eV": {"HSE06": 7.82, "DD-r²SCAN": 10.58, "HISS": 8.97, "r²SCAN": 6.61}, "level_above_valence_band_eV": {"HSE06": 5.38, "DD-r²SCAN": 6.81, "HISS": 6.07, "r²SCAN": 4.21}, "distance_between_the_minima_u½Å": {"HSE06": 7.73, "DD-r²SCAN": 9.83, "HISS": 9.22, "r²SCAN": 8.23}, "longest_move_of_an_atom_Å": {"HSE06": 1.14, "DD-r²SCAN": 1.51, "HISS": 1.43, "r²SCAN": 1.23}, "part_of_each_relaxation_energy_from_ions_beyond_the_cell_eV": 0.33, "states": [{"charge": -2, "net_spin_μB": 0, "structure_in_HSE06": "One O lies between the sites, with 2 Si at 1.62 to 1.63 Å. One Si lies between the sites, with 4 O at 1.61 to 1.64 Å. One O lies between the sites, with 2 Si at 1.61 to 1.63 Å. One O lies between the sites, with 2 Si at 1.58 to 1.86 Å. One O lies between the sites, with 1 O at 1.44 Å and 1 Si at 1.68 Å. A 2-fold site of O is empty, 1.63 Å from the O, 4.18 Å from the Si and 3.83 Å from the O. A 2-fold site of O is empty, 1.10 Å from the O, 6.34 Å from the Si and 6.31 Å from the O. A 4-fold site of Si is empty, 6.89 Å from the O, 1.67 Å from the Si and 2.47 Å from the O. A 4-fold site of Si is empty, 3.07 Å from the O, 2.79 Å from the Si and 2.43 Å from the O. A 2-fold site of O is empty, 6.30 Å from the O, 1.72 Å from the Si and 1.17 Å from the O. A 2-fold site of O is empty, 4.11 Å from the O, 2.69 Å from the Si and 1.51 Å from the O.", "relaxation_energy_eV": {"HSE06": 3.18, "DD-r²SCAN": 4.74, "HISS": 4.34, "r²SCAN": 2.19}, "phonon_energy_meV": {"HSE06": 38, "DD-r²SCAN": 39, "HISS": 39, "r²SCAN": 36}, "Huang_Rhys_factor": {"HSE06": 78.0, "DD-r²SCAN": 110.0, "HISS": 110.0, "r²SCAN": 54.0}}, {"charge": -3, "net_spin_μB": 1, "structure_in_HSE06": "One Si lies between the sites, with 4 O at 1.60 to 1.62 Å. One O lies between the sites, with 2 Si at 1.60 to 1.62 Å. One O lies between the sites, with 2 Si at 1.58 to 1.82 Å. A 4-fold site of Si is empty, 1.64 Å from the Si, 2.43 Å from the O and 5.17 Å from the O. A 4-fold site of Si is empty, 2.83 Å from the Si, 2.44 Å from the O and 2.67 Å from the O. A 2-fold site of O is empty, 1.73 Å from the Si, 1.14 Å from the O and 3.74 Å from the O. A 2-fold site of O is empty, 2.74 Å from the Si, 1.54 Å from the O and 1.47 Å from the O.", "relaxation_is_a_rough_one_from_an_extended_curve_in": "HSE06, HISS and r²SCAN", "relaxation_energy_eV": {"HSE06": 4.33, "DD-r²SCAN": 4.95, "HISS": 4.86, "r²SCAN": 4.05}, "phonon_energy_meV": {"HSE06": 18, "DD-r²SCAN": 20, "HISS": 19, "r²SCAN": 18}, "Huang_Rhys_factor": {"HSE06": 220.0, "DD-r²SCAN": 230.0, "HISS": 240.0, "r²SCAN": 210.0}}], "electron_capture": {"reaction": "v_Si(-2) + e⁻ → v_Si(-3)", "centre": "repulsive", "energy_released_eV": {"HSE06": 2.44, "DD-r²SCAN": 3.78, "HISS": 2.9, "r²SCAN": 2.39}, "Marcus's_barrier_eV": {"HSE06": 0.12, "DD-r²SCAN": 0.06, "HISS": 0.16, "r²SCAN": 0.04}, "absorbed_light_that_frees_the_carrier_eV": {"HSE06": 5.62, "DD-r²SCAN": 8.51, "HISS": 7.24, "r²SCAN": 4.58}, "no_cross_section": "No usable electron–phonon coupling was obtained."}, "hole_capture": {"reaction": "v_Si(-3) + h⁺ → v_Si(-2)", "centre": "attractive", "energy_released_eV": {"HSE06": 5.38, "DD-r²SCAN": 6.81, "HISS": 6.07, "r²SCAN": 4.21}, "barrier_on_the_curves_eV": {"HSE06": "not found, as the level stops moving", "DD-r²SCAN": "not found, as the level stops moving", "HISS": "not found, as the level stops moving", "r²SCAN": "not found, as the level stops moving"}, "Marcus's_barrier_eV": {"HSE06": 0.18, "DD-r²SCAN": 0.2, "HISS": 0.12, "r²SCAN": 0.1}, "emitted_light_eV": {"HSE06": 2.2, "DD-r²SCAN": 2.07, "HISS": 1.74, "r²SCAN": 2.02}, "no_cross_section": "No usable electron–phonon coupling was obtained."}, "agreement_between_methods": {"the_level_lies": {"in the gap's upper half": "HSE06, DD-r²SCAN, HISS and r²SCAN"}, "the_electron's_capture_is": {"not inverted": "HSE06, DD-r²SCAN, HISS and r²SCAN"}, "the_hole's_capture_is": {"inverted": "HSE06, DD-r²SCAN, HISS and r²SCAN"}, "range_of_λ_among_the_hybrids_as_percent_of_its_mean": 25}, "atoms_in_HSE06": {"orbital_that_takes_the_carrier": "By Löwdin's projections at x = 0.5 and one k-point, which can make like atoms differ, it has 45% on O3 (mostly p) and 40% on O5 (mostly p), and 1% on the half of the atoms that is furthest from the defect.", "bonds_and_near_distances_that_change_most_Å_from_-2_to_-3": ["O5–O3 1.439 → 2.359", "O6–O10 3.290 → 3.161", "Si6–O5 1.684 → 1.564", "O5–O2 3.809 → 3.701", "O8–O2 4.202 → 4.306", "Si2–O3 1.684 → 1.606", "Si6–O11 1.597 → 1.645", "O12–Si6 1.613 → 1.651", "Si5–O2 1.858 → 1.823"], "columns": "atom | place at x = 0, in Å from the defect's middle | move to x = 1, in Å | moments at x = 0 and 1, in μB | Bader charges likewise", "nearest_atoms": ["O1 | 1.21 -1.13 0.98 | -0.01 -0.03 0.04 | 0.00 0.00 | -1.67 -1.67", "O2 | 2.08 0.91 -0.68 | 0.01 -0.03 0.01 | 0.00 0.00 | -1.65 -1.65", "O3 | -0.39 0.07 -1.83 | -0.47 0.75 0.72 | 0.00 0.65 | -0.82 -1.05", "O4 | -2.14 2.20 -1.25 | -0.46 0.49 -0.38 | 0.00 0.03 | -1.68 -1.67", "Si1 | -0.11 -1.58 1.77 | 0.00 -0.07 0.02 | 0.00 0.00 | 3.35 3.35", "Si2 | -1.49 1.23 -2.38 | -0.20 0.28 0.07 | 0.00 0.03 | 3.33 3.32", "Si3 | 2.26 0.07 0.65 | -0.01 -0.04 0.00 | 0.00 0.00 | 3.33 3.33", "Si4 | -2.58 3.62 -0.60 | -0.11 0.28 0.01 | 0.00 0.00 | 3.35 3.35", "O5 | -0.72 -1.32 -1.99 | 0.16 -0.03 -0.01 | 0.00 0.26 | -0.84 -1.40", "O6 | -0.21 -3.19 1.81 | 0.06 -0.07 0.05 | 0.00 0.00 | -1.68 -1.68", "O7 | -0.33 -1.09 3.29 | -0.01 -0.04 0.01 | 0.00 0.00 | -1.68 -1.68", "O8 | -1.34 -0.96 0.89 | -0.03 -0.16 0.03 | 0.00 0.00 | -1.67 -1.67", "Si5 | 3.01 1.64 -2.11 | -0.03 -0.07 0.01 | 0.00 0.00 | 3.35 3.35", "O9 | -3.18 4.72 -1.61 | -0.08 0.51 0.32 | 0.00 0.00 | -1.68 -1.68", "O10 | 1.75 -2.88 4.43 | -0.04 0.01 -0.05 | 0.00 0.00 | -1.62 -1.62", "Si6 | 0.46 -2.41 -2.49 | 0.02 0.00 0.01 | 0.00 0.02 | 3.32 3.30", "O11 | 1.42 -1.78 -3.60 | 0.08 -0.14 -0.08 | 0.00 0.00 | -1.68 -1.68", "O12 | -0.47 -3.57 -3.12 | 0.14 -0.13 0.01 | 0.00 0.01 | -1.67 -1.68"]}, "curves_in_HSE06": {"columns": "x | Q in u½Å | the cell's energy in eV above its own minimum, of v_Si(-2) | of v_Si(-3). Brackets mark a point that the curve leaves out, as one charge's electrons are changing their state there or before it, and a dash one that wasn't obtained.", "points": ["-0.47 | -3.60 | 2.559 | –", "-0.34 | -2.63 | 1.390 | –", "-0.23 | -1.75 | 0.610 | –", "-0.12 | -0.94 | 0.170 | (4.267)", "0.00 | 0.00 | 0.000 | (3.851)", "0.10 | 0.77 | 0.099 | 2.987", "0.20 | 1.55 | 0.361 | 2.138", "0.30 | 2.32 | 0.728 | 1.464", "0.40 | 3.09 | 1.149 | 0.965", "0.50 | 3.86 | 1.567 | 0.610", "0.60 | 4.64 | 1.926 | 0.363", "0.70 | 5.41 | 2.220 | 0.195", "0.80 | 6.18 | 2.465 | 0.085", "0.90 | 6.96 | 2.673 | 0.022", "1.00 | 7.73 | 2.849 | 0.000", "1.26 | 9.71 | 3.333 | 0.167", "1.47 | 11.38 | 4.001 | 0.652", "1.66 | 12.84 | (4.925) | 1.439", "1.85 | 14.28 | (6.225) | 2.629"]}, "host_crystal": {"primitive_cell_Å": ["4.9192 0.0000 0.0000", "-2.4596 4.2602 0.0000", "0.0000 0.0000 5.4160"], "supercell_matrix": [[-2, 1, 0], [-2, -3, 0], [2, 1, 2]], "nearest_image_Å": 13, "means_over_directions_in_r²SCAN": {"optical_permittivity": 2.4, "static_permittivity": 4.5, "mean_longitudinal_optical_phonon_meV": 124}, "masses_of_one_band_and_valley_in_HSE06": {"electron": {"density_of_states": 0.49, "harmonic_mean": 0.49}, "hole": {"density_of_states": 4.2, "harmonic_mean": 3.0}}}, "notes_on_the_results": {"notes_with_values_in_HSE06_unless_they_name_another_method": ["At the other charge's structure v_Si(-2) has a lower electronic state than the one whose values are given: by 1.15 eV in HSE06 (net spin 2 μB), 2.93 eV in DD-r²SCAN (net spin 2 μB), 2.07 eV in HISS (net spin 2 μB) and 0.75 eV in r²SCAN (net spin 2 μB).", "In HSE06, DD-r²SCAN, HISS and r²SCAN the charge correction of v_Si(-3) is large or fits poorly, so the level is less sure.", "In HSE06, DD-r²SCAN, HISS and r²SCAN the level stops moving along the line before it reaches the valence band. An excited state, which an extended curve may follow, or other motions could still take it there, so this doesn't show that holes are captured slowly.", "In HSE06, DD-r²SCAN, HISS and r²SCAN an atom moves by over 0.6 Å, so one straight vibration describes the change only roughly.", "In DD-r²SCAN and HISS an atom ended over 0.25 Å from its start, so the values are for another structure than HSE06's.", "A level that involves a strongly relaxed state can depend on the cell. "]}, "run_times": ["HSE06 relaxation and search for lower electronic states in our DFT code, 3 runs (143 atoms): 18 to 37 s each on one H200.", "HSE06 in our DFT code: both charges' relaxations, the points of both curves, and the searches for lower electronic states (143 atoms): 301 s on one H200.", "HSE06 relaxation of the perfect supercell, and band edges in the primitive cell, in our DFT code (144 atoms): 15 s on one H200.", "HSE06 electron–phonon couplings with the band edges in our DFT code (143 atoms): 43 s on one H200.", "DD-r²SCAN in our DFT code: both charges' relaxations, the points of both curves, and the searches for lower electronic states (143 atoms): 419 s on one H200.", "DD-r²SCAN relaxation of the perfect supercell, and band edges in the primitive cell, in our DFT code (144 atoms): 14 s on one H200.", "HISS in our DFT code: both charges' relaxations, the points of both curves, and the searches for lower electronic states (143 atoms): 465 s on one H200.", "HISS relaxation of the perfect supercell, and band edges in the primitive cell, in our DFT code (144 atoms): 24 s on one H200.", "r²SCAN in our DFT code: both charges' relaxations, the points of both curves, and the searches for lower electronic states (143 atoms): 595 s on 32 vCPUs (AMD EPYC).", "r²SCAN relaxation of the perfect supercell, and band edges in the primitive cell, in our DFT code (144 atoms): 10 s on 32 vCPUs (AMD EPYC)."]}